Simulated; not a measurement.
{"formula": "GdYCu2O2Te2", "space_group": "P4mm", "property": "orbital make-up of the electronic states", "method": {"name": "r²SCAN, with Löwdin's projections of the states", "program": "our DFT code", "known_error": "In our tests on 61 crystals, our DFT code and VASP agreed within 0.05 eV on a centre and 1 point on a share nine times in ten, but another choice of orbitals often changes a share by 10 to 60% of itself, and typically moves a centre by 0.1 eV, or by 0.3 for an early metal's d and 0.7 for a metal's p."}, "notes": ["Our DFT code projects the states on free atoms' orbitals, made orthogonal by Löwdin's method, and our own script averages over energy, so counts and shares are approximate.", "A shell's centre is the mean energy of the middle 80% of its filled states, over all its element's atoms, and its marks are the means around their 10% and 90% points. Its count includes its share of the bonds, so a formally empty shell has one too.", "What a shell has below the lowest energy that is counted, as in the 2s bands of N, O and F, is left out, so its count can be short.", "r²SCAN puts Gd's filled 4f states about 3 eV too high, and its empty ones too low.", "Energies are from the valence-band top, and states are counted down to −12 eV, or −17 for Te 5s. A shell may have gaps between its marks, so its centre is a mean and needn't be a level. Weight in a distant band can pull a mark far out, and the centre too.", "The shares of the highest filled and the lowest empty state are means over any states that are degenerate with them. Those within 0.3 eV can differ, since a flatter band nearby can outweigh that state.", "The rest of the states lies in shells that aren't named, such as most elements' outer s, or in no orbital, as between the atoms. Most metals' empty p shells aren't projected on, so their neighbours' counts and shares take in part of that weight.", "The d shells of Gd and Y are wide enough to take in part of the neighbours' states, so their weight in the filled states can be too high.", "These states are calculated without spin–orbit coupling, which would split Gd 4f and Te 5p.", "The remaining notes are on the crystal's structure and ground state.", "The gap in r²SCAN is typically 20 to 30% too narrow, by our tests.", "With spin–orbit coupling a gap in r²SCAN is usually too narrow, so it needn't be nearer the real one than the gap without.", "r²SCAN can choose the wrong magnetic order, or give one to a crystal that really has none."], "structure": {"cell": {"a": 4.002, "c": 9.385}, "sites": [["Gd", "1a", 0, 0, 0], ["Y", "1b", 0.5, 0.5, 0.2319], ["Cu", "2c", 0.5, 0, 0.6176], ["O", "2c", 0.5, 0, 0.1196], ["Te", "1a", 0, 0, 0.4328], ["Te", "1b", 0.5, 0.5, 0.802]], "relaxed_in": "r²SCAN", "starting_structure": "a calculated one from the Open Quantum Materials Database"}, "values": {"filled_shells": {"Gd 5d": {"electrons_per_atom": 1.4, "centre_eV": -4.72, "lower_mark_eV": -6.8, "upper_mark_eV": -1.9}, "Gd 4f": {"electrons_per_atom": 7.1, "centre_eV": -5.27, "lower_mark_eV": -5.6, "upper_mark_eV": -4.6}, "Y 4d": {"electrons_per_atom": 1.4, "centre_eV": -4.75, "lower_mark_eV": -6.9, "upper_mark_eV": -1.9}, "Cu 3d": {"electrons_per_atom": 9.8, "centre_eV": -2.52, "lower_mark_eV": -3.8, "upper_mark_eV": -1.3}, "O 2p": {"electrons_per_atom": 4.9, "centre_eV": -4.61, "lower_mark_eV": -5.8, "upper_mark_eV": -3.4}, "Te 5s": {"electrons_per_atom": 1.7, "centre_eV": -11.91, "lower_mark_eV": -12.4, "upper_mark_eV": -8.8}, "Te 5p": {"electrons_per_atom": 4.8, "centre_eV": -3.42, "lower_mark_eV": -5.6, "upper_mark_eV": -0.8}}, "shares_within_0.3_eV_of_the_valence_band_top_percent": {"Te 5p": 59, "Cu 3d": 28, "Y 4d": 4, "Gd 5d": 3, "O 2p": 2, "Gd 4f": 1, "the rest": 2}, "shares_within_0.3_eV_of_the_conduction_band_bottom_percent": {"Gd 4f": 81, "Gd 5d": 5, "Y 4d": 4, "O 2p": 1, "Cu 3d": 1, "Te 5p": 1, "Te 5s": 1, "the rest": 7}, "shares_of_the_highest_filled_state_percent": {"Te 5p": 62, "Cu 3d": 27, "O 2p": 4, "Y 4d": 3, "Gd 5d": 3, "the rest": 1}, "shares_of_the_lowest_empty_state_percent": {"Y 4d": 44, "Gd 4f": 14, "Gd 5d": 5, "Cu 3d": 4, "O 2p": 4, "Te 5s": 3, "Te 5p": 1, "the rest": 25}}, "ground_state": {"method": "r²SCAN", "program": "our DFT code", "energy_above_hull_meV_per_atom": 39, "magnetic_order": "antiferromagnetic"}, "run_times": {"this_property": ["Our DFT code, r²SCAN single point with density of states (16 atoms, 75 k-points, 600-point k-mesh for the density of states, spin-polarised): 2.4 min on 16 vCPUs (Intel Xeon)."]}}